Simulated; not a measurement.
{"formula": "Rb2ThBr4Cl2", "space_group": "C2/m", "property": "band gap", "method": {"name": "HSE06, without phonons or spin–orbit coupling, but for the values that name the coupling", "program": "dft"}, "notes": ["The change that spin–orbit coupling makes to the gap is from HSE06 made self-consistent with it."], "structure": {"cell": {"a": 13.061, "b": 7.726, "c": 7.93, "beta": 128.11}, "sites": [["Rb", "4i", 0.247, 0, 0.7633], ["Th", "2a", 0, 0, 0], ["Br", "8j", 0.0378, 0.2573, 0.2897], ["Cl", "4i", 0.2527, 0, 0.1844]], "relaxed_in": "r²SCAN+rVV10", "starting_structure": "a calculated one, made by putting other elements into a structure from the Materials Project or the Crystallography Open Database and relaxing it with the learned potential PET-OMat"}, "values": {"band_gap_eV": 5.36, "gap_type": "direct", "valence_top_at": "Γ", "conduction_bottom_at": "Γ", "least_direct_gap_eV": 5.36, "band_gap_with_spin_orbit_eV": 5.31, "least_direct_gap_with_spin_orbit_eV": 5.31}, "ground_state": {"method": "r²SCAN+rVV10", "program": "dft", "energy_above_hull_meV_per_atom": 34, "band_gap_eV": 4.59, "band_gap_with_spin_orbit_eV": 4.51, "magnetic_order": "none"}, "notes_on_the_results": {"on_the_method": {"known_error": "In our tests on ten ionic halides to which it gave 4 to 6 eV, HSE06 was 1.1 to 2.6 eV narrower than the measured band gap."}}, "run_times": {"this_property": ["HSE06 single point with band energies (9 atoms, 16 k-points, bands at 3 k-points): 10 s on 16 vCPUs (AMD EPYC).", "HSE06 single point (9 atoms, 16 k-points): 10 s on 16 vCPUs (AMD EPYC).", "HSE06+SOC single point (9 atoms, 16 k-points): 31 s on 16 vCPUs (AMD EPYC).", "Together these used 14 vCPU-minutes."]}}